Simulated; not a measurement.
{"formula": "LiCoPtS4", "space_group": "Imma", "property": "spin–orbit splittings at the band edges", "method": {"name": "r²SCAN with spin–orbit coupling", "program": "dft", "known_error": "In our tests on 11 semiconductors with no atom heavier than tellurium, r²SCAN's split-off energies were typically 5% under the measured ones (in Carrier and Wei, arXiv:cond-mat/0403409), while its gaps are usually too narrow, and its spin splittings have had only one test against measurement (Sakano et al., arXiv:1205.3005)."}, "notes": ["The bands, and so the gap, were made self-consistent with spin–orbit coupling, with no atom moved.", "The crystal has an inversion, which with time reversal keeps every level twofold, so no band's spins are split.", "Coordinates of k are in the reciprocal axes of the conventional cell."], "values": {"r²SCAN_gap_without_the_coupling_eV": 1.1, "r²SCAN_gap_with_the_coupling_eV": 1.11, "valence_top_at": "near k = (0, 0, 0.58)", "conduction_bottom_at": "near k = (0.47, 0.52, 0.01)", "valence_spin_splitting_meV": 0, "valence_spin_splitting_coefficient_α_eV_Å": 0, "conduction_spin_splitting_meV": 0, "conduction_spin_splitting_coefficient_α_eV_Å": 0}, "structure": {"cell": {"a": 6.82, "b": 7.138, "c": 9.866}, "sites": [["Li", "4e", 0, 0.25, 0.6359], ["Co", "4c", 0.25, 0.25, 0.25], ["Pt", "4a", 0, 0, 0], ["S", "8h", 0, 0.0382, 0.2412], ["S", "8i", 0.2299, 0.25, 0.0207]], "relaxed_in": "r²SCAN", "starting_structure": "a guess, made by putting other elements into another crystal's structure, and relaxing or resizing it with learned potentials"}, "ground_state": {"method": "r²SCAN", "program": "dft", "energy_above_hull_meV_per_atom": 0, "magnetic_order": "none"}, "notes_on_the_results": {"notes": ["Without the coupling, neither edge is a threefold level that lies clear of the other bands, so no split-off energy is given.", "The remaining notes are on the crystal's structure and ground state.", "At its size, the gap in r²SCAN is typically 20 to 40% too narrow, by our tests, and can be under half the real one."]}, "run_times": {"this_property": ["r²SCAN+SOC single point with band energies (14 atoms, 48 k-points, with a search for the band edges over many further k-points): 27 s on 16 vCPUs (Intel Xeon)."]}}